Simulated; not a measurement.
{"formula": "Au3Sb2Te2", "space_group": "P-1", "property": "optical response and colour of a metal", "method": {"name": "r²SCAN+rVV10", "program": "dft", "known_error": "In our tests on 21 metals, its reflectance near 633 nm missed the measured one by 4 percentage points in the median, but by 19 to 28 in copper, TiN and AuAl₂, and in an earlier test by 38 in VN."}, "notes": ["The spectrum is that of independent particles, without local fields or spin–orbit coupling. The free electrons' damping isn't calculated, but taken as 0.1 eV. The transitions between bands are smeared by 0.1 eV, and their lifetimes, which would smooth peaks and dips, are left out.", "A reflectance is a flat surface's at normal incidence, and the colour is that of its mirror reflection in daylight. They and ε are means over polarisations. The film is free-standing and has that mean ε, and the sunlight is AM1.5G. The sphere is far smaller than the wavelength, and a value for a range is a mean over photon energy.", "r²SCAN+rVV10 puts the filled d bands of Au too high, so any transitions from them begin too low, in a true metal by some tenths of an eV.", "The lowest plasmon is taken as the first energy at which ε₁ rises through zero with an ε₂ under 2, or under 5 if that zero is sharp. The strongest peak of energy loss can lie far higher. Over 8 eV ε₁ often grazes zero, so the plasmon can be many eV wide, and another zero could have counted. Its energy hasn't been tested against measurement."], "structure": {"cell": {"a": 4.729, "b": 6.024, "c": 7.025, "alpha": 79.54, "beta": 73.45, "gamma": 79.79}, "sites": [["Au", "1a", 0, 0, 0], ["Au", "2i", 0.2769, 0.7213, 0.4969], ["Sb", "2i", 0.5167, 0.8977, 0.7283], ["Te", "2i", 0.0752, 0.5776, 0.2188]], "relaxed_in": "r²SCAN+rVV10", "starting_structure": "a calculated one from the Alexandria database"}, "values": {"unscreened_plasma_energy_of_free_electrons_eV": 4.07, "least_unscreened_plasma_energy_over_polarisations_eV": 2.41, "polarisation_of_plasmon_and_onset": "in the direction in which the crystal conducts best", "lowest_plasmon_eV": 11.01, "interband_onset_eV": null, "reflectance_percent": {"450 nm": 50, "550 nm": 52, "633 nm": 52, "650 nm": 52}, "permittivity_at_633_nm": {"ε1": -1.1, "ε2": 18}, "interband_ε2": {"0.5 eV": 38, "0.75 eV": 39, "1 eV": 36, "1.25 eV": 27, "1.5 eV": 24, "2 eV": 17, "3 eV": 14, "5 eV": 6.9}, "plasmonic_quality_−ε1/ε2_at_633_nm": 0.06, "colour_CIELAB": {"L*": 77, "a*": -1, "b*": 1, "C*": 2}, "sunlight_absorbed_by_an_opaque_piece_percent": 43, "daylight_through_a_10_nm_film_percent": 26, "width_of_hyperbolic_range_eV": 0.0, "absorption_of_a_small_sphere_in_water_um2_per_um3": {"400 to 700 nm": 14, "700 to 1350 nm": 5.0}, "mean_interband_ε2_from_800_to_2500_nm": 33}, "ground_state": {"method": "r²SCAN+rVV10", "program": "dft", "energy_above_hull_meV_per_atom": 102, "magnetic_order": "none"}, "notes_on_the_results": {"notes": ["The free electrons' plasma energy is 4.07 eV (5.9 at 37° from b, 3.1 at 52° from c and 2.4 at 38° from c). The plasmon is given for light polarised in the direction in which the crystal conducts best. With the transitions between bands, the lowest plasmon lies at 11.01 eV, where that polarisation's ε₁ rises through zero and ε₂, with the free electrons' part, is 1.6.", "For light polarised in the direction in which the crystal conducts best, the ε₂ of the transitions between bands is already over 1 at 0.3 eV, the lowest energy that is looked at, so no onset is given. A clear window, in which it stays under 1 just above the plasmon, is looked for only where the plasmon lies under 5 eV.", "At 633 nm, by axis, ε is −14 + 23i at 31° from b, 4.7 + 13i at 25° from a and 6.4 + 17i at 17° from c. Depending on the polarisation, the reflectance runs from 42 to 67%, a contrast of 25 points.", "The absorption of a small sphere of it in water has no strong, clear peak between 0.5 and 5 eV, but rises to 78 μm² per μm³ by 5 eV. The sphere's plasmon needs ε₁ near −3.5 and a small ε₂.", "From 0.40 eV to 4.14 eV, ε₁ is negative for one polarisation and positive for another. But to count as hyperbolic it has to be larger in size than ε₂ in both, and no such range is 0.05 eV wide. Within that stretch it comes nearest at 1.33 eV, where ε is −27 + 33i at 29° from b and 20 + 25i at 26° from c."]}, "run_times": {"this_property": ["r²SCAN+rVV10 single point with independent-particle optics (7 atoms, 336 k-points, 168-point k-mesh for the optics, 113 bands, k·p interpolation between the k-points): 44 s on 16 vCPUs (AMD EPYC)."]}}